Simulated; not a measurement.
{"formula": "Be2Sn2As3P", "space_group": "C2", "property": "point defect", "of": {"defect": "Sb on Sn's site"}, "method": {"name": "DD-RSH-CAM supercell at one k-point, with the atoms held where r²SCAN left them after a search in PBEsol, and corrected for its size", "program": "VASP 6.6.1, with our DFT code for the band gap and the permittivities, and pydefect 0.10.1 for the correction", "known_error": "Seventeen donors' levels were 0.19 eV from measured ones on average, but the six deeper than 0.1 eV were 0.4 off and the worst 1.7."}, "notes": ["Charges from +1 to −1 were calculated, in a supercell of 48 atoms whose images lie 10.4 Å apart. There, at one mean-value k-point, away from Γ, VASP relaxed eleven defect structures with PBEsol, and then, with r²SCAN, the best at each charge that the defect held. A relaxation stops, often at its first step in the second functional, once it is predicted to gain under 4 meV more in the first or 8 meV in the second, and that gain is counted. One that runs out of steps may have up to 50 meV left. The size correction (after Kumagai and Oba) uses a static permittivity of 12.8 to 13.1 by axis.", "Only the nearest neighbours are listed, so longer bonds may be left out."], "caution": "Some of these results are doubtful; see the notes after them.", "structure": {"cell": {"a": 12.473, "b": 5.562, "c": 5.561, "beta": 116.28}, "sites": [["Be", "4c", 0.1214, 0, 0.3804], ["Sn", "4c", 0.1241, 0.4876, 0.87], ["As", "2a", 0, 0.7955, 0], ["As", "4c", 0.2499, 0.7439, 0.6952], ["P", "2b", 0, 0.1954, 0.5]], "relaxed_in": "r²SCAN", "starting_structure": "a calculated one from the Open Quantum Materials Database"}, "values": {"host_band_gap_eV": 1.38, "stable_charges": [1, 0], "transition_levels": [{"charges": "+1/0", "above_valence_band_eV": 1.12, "below_conduction_band_eV": 0.26}]}, "ground_state": {"method": "r²SCAN", "program": "our DFT code", "energy_above_hull_meV_per_atom": 3, "magnetic_order": "none"}, "notes_on_the_results": {"notes": ["VASP then ran DD-RSH-CAM on three of the defect's structures and on the perfect cell, with the atoms held. Those are the states that were stable in r²SCAN or might become so, and the hybrid hasn't tested any other charge. The valence-band top is the perfect cell's highest level, moved by r²SCAN's step from its k-point to the true top, and the gap of 1.4 eV is DD-RSH-CAM's by our DFT code. These values leave out spin–orbit coupling, which narrows the ground state's gap by 0.09 eV. DD-RSH-CAM's share of exact exchange falls from 100% at short range to 9% at long range, which is the inverse of the crystal's electronic permittivity, and is half way between at 0.4 Å.", "As the Fermi level rises through the gap, the defect's charge goes from +1 to 0. (+1/0) lies 1.12 eV above the valence-band top and 0.26 eV below the conduction-band bottom. No negative state was found to be stable in the gap (though the crossing (0/−1) lies only 0.01 eV inside the conduction band).", "Counting from the valence-band top, the study from r²SCAN's energies, in HSE06's gap of 1.4 eV, has (+1/0) at 0.96 eV. That puts (+1/0) 0.41 eV below HSE06's conduction-band bottom.", "At a charge of +1, it has 1 P at 2.55 Å and 3 As at 2.62 Å, where Sn had 1 P at 2.54 Å and 3 As at 2.61 Å. At a charge of 0, with one unpaired electron and 76% of the atoms' spin on three As, one P and one Sb, it has 1 P at 2.63 Å and 3 As at 2.71 Å, where Sn had 1 P at 2.54 Å and 3 As at 2.61 Å.", "At a charge of −1 the extra electrons spread widely from each of the search's usual starting structures that settled in PBEsol, whose conduction band lies too low. So four distorted starting structures were relaxed again at a k-point where that band lies 0.35 eV higher. The lowest structure that kept those electrons localised gave no such state back at the usual k-point, with its atoms held. A DX centre isn't ruled out.", "The remaining notes are on the crystal's structure and ground state.", "At its size, the gap in r²SCAN is typically 20 to 40% too narrow, by our tests, and can be under half the real one."]}, "run_times": {"this_property": ["Our DFT code, r²SCAN DFPT permittivity and Born charges with their ground state (8 atoms, 128 k-points, 432-point k-mesh for the density and further k-points of its own for the field's response): 76 s on 16 vCPUs (AMD EPYC).", "Our DFT code, RPA@r²SCAN dielectric matrix at one q-point with its ground state (8 atoms, 4 k-points, 722 empty bands, 150 eV screening cutoff): 18 s on 16 vCPUs (Intel Xeon).", "Our DFT code, DD-RSH-CAM single point (8 atoms, 5×5×5 k-mesh): 8.6 min on 16 vCPUs (AMD EPYC 7R43).", "Our DFT code, DD-RSH-CAM's screened stand-in single point with band energies (8 atoms, 5×5×5 k-mesh, bands at 3 k-points): 3.4 min on 16 vCPUs (Intel Xeon).", "Our DFT code, r²SCAN single point (8 atoms, 48 k-points): 5 s on 4 vCPUs (AMD EPYC 9R45).", "Our DFT code, HSE06 single point with band energies (8 atoms, 5×5×5 k-mesh, bands at 3 k-points): 2.9 min on 16 vCPUs (AMD EPYC).", "Our DFT code, r²SCAN single point with band energies (8 atoms, 135 k-points, bands at 4 k-points): 10 s on 4 vCPUs (Intel Xeon 6975P-C).", "Our DFT code, r²SCAN DFPT Γ-point phonons, permittivity and Born charges with their ground state (8 atoms, 128 k-points, 432-point k-mesh for the density and further k-points of its own for the field's response): 55 s on 16 vCPUs (AMD EPYC).", "pydefect, finite-size charge corrections, 13 runs: 2 to 3 s each on 4 vCPUs, summing to 31 s.", "Its runs, timed or not, include those on the perfect crystal, and the semilocal search for the defect's structures."]}}